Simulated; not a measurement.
{"formula": "KSrMnCl6", "space_group": "C2/c", "property": "electric field gradients and quadrupole couplings", "method": {"name": "r²SCAN+U+rVV10 (U = 1.7 eV on Mn)", "program": "dft", "known_error": "In our tests on 74 crystals, none a known magnet or with a U, 83 quadrupole couplings lay typically 10% from the measured ones, but small ones can be far off, and in four salts with nearly degenerate d orbitals Fe's Mössbauer splittings were mostly 1.6 to 3 times too large."}, "notes": ["The gradients are for atoms at rest. Vzz is the tensor's principal value of largest size. A coupling is the size of eQVzz/h, for the isotope's tabulated quadrupole moment Q (Stone, IAEA, INDC(NDS)-0833, 2021). A site's number counts its element's sites in the structure's order.", "The gradients are those of the magnetic state, whose order, uneven filling of the orbitals or slight distortion can give a site a gradient or an asymmetry that the structure's symmetry forbids. Where it makes a site's atoms differ, the largest is given. An NQR line leaves out the hyperfine field of that order, which would split it.", "The remaining notes are on the crystal's structure and ground state.", "In our tests on five chlorides and bromides, the gap in r²SCAN with a U was up to 1.5 eV too narrow.", "r²SCAN+U+rVV10 can choose the wrong magnetic order, or give one to a crystal that really has none."], "caution": "The crystal's structure or ground state is in some doubt; see the notes after the results.", "values": {"sites": {"K": {"Vzz_1e21_V_per_m2": -1.39, "asymmetry": 0.14, "isotope": "39K", "quadrupole_coupling_size_MHz": 2.02, "highest_NQR_line_MHz": 1.02}, "Sr": {"Vzz_1e21_V_per_m2": 5.19, "asymmetry": 0.05, "isotope": "87Sr", "quadrupole_coupling_size_MHz": 38.2, "highest_NQR_line_MHz": 6.37}, "Mn": {"Vzz_1e21_V_per_m2": -5.25, "asymmetry": 0.05, "isotope": "55Mn", "quadrupole_coupling_size_MHz": 41.9, "highest_NQR_line_MHz": 12.6}, "Cl1": {"Vzz_1e21_V_per_m2": 15.0, "asymmetry": 0.22, "Vzz_axis": "towards a neighbouring Mn", "isotope": "35Cl", "quadrupole_coupling_size_MHz": 29.6, "highest_NQR_line_MHz": 14.9}, "Cl2": {"Vzz_1e21_V_per_m2": 14.9, "asymmetry": 0.33, "Vzz_axis": "towards a neighbouring Mn", "isotope": "35Cl", "quadrupole_coupling_size_MHz": 29.4, "highest_NQR_line_MHz": 14.9}, "Cl3": {"Vzz_1e21_V_per_m2": 5.7, "asymmetry": 0.54, "Vzz_axis": "towards a neighbouring Mn", "isotope": "35Cl", "quadrupole_coupling_size_MHz": 11.3, "highest_NQR_line_MHz": 5.91}}}, "structure": {"cell": {"a": 7.241, "b": 11.787, "c": 12.295, "beta": 93.01}, "sites": [["K", "4a", 0, 0, 0], ["Sr", "4e", 0, 0.3208, 0.25], ["Mn", "4e", 0, 0.6641, 0.25], ["Cl", "8f", 0.1297, 0.4755, 0.8644], ["Cl", "8f", 0.1488, 0.1979, 0.8588], ["Cl", "8f", 0.2203, 0.1651, 0.3709]], "relaxed_in": "r²SCAN+U+rVV10 (U = 1.7 eV on Mn)", "starting_structure": "a calculated one from the Alexandria database"}, "ground_state": {"method": "r²SCAN+U+rVV10", "program": "dft", "energy_above_hull_meV_per_atom": 84, "magnetic_order": "ferromagnetic", "kind_of_order_is_decided_in_this_method": false}, "notes_on_the_results": {"notes": ["By Löwdin's projections, Cl1's p orbital along the axis of Vzz holds 1.68 electrons, and the two across it 1.91 each on average; Cl2's p orbital along the axis of Vzz holds 1.68 electrons, and the two across it 1.91 each on average; Cl3's p orbital along the axis of Vzz holds 1.83 electrons, and the two across it 1.90 each on average. These counts move charge from anions to cations, so they compare only between sites with like neighbours, and to about 0.03 electron. In our tests such counts followed large changes of a gradient, but not always those of about 10%.", "The remaining notes are on the crystal's structure and ground state.", "The crystal's relaxation began in space group P-31c with 18 atoms in the primitive cell, and didn't keep that symmetry.", "The magnetic order is undecided, since the lowest states are too close to rank with confidence.", "The electrons with a U may settle in several states, and this is the lowest that a search found in this cell."]}, "run_times": {"this_property": ["r²SCAN+U+rVV10 single point with electric field gradients (18 atoms, 108 k-points, spin-polarised): 53 s on 16 vCPUs (Intel Xeon).", "r²SCAN+U+rVV10 single point (18 atoms, 108 k-points, spin-polarised): 94 s on 16 vCPUs (Intel Xeon).", "Together these used 39 vCPU-minutes."]}}